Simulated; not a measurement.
{"formula": "LaYNpO6", "space_group": "P-31c", "property": "effective masses", "method": {"name": "r²SCAN without spin–orbit coupling or phonons, as the bare bands' conductivity masses, averaged over each edge's carriers at 300 K", "program": "The DFT code and BoltzTraP2 26.3.1"}, "notes": ["A carrier's mass is the harmonic mean over directions.", "The distance to the next band is the least at one k-point, among the states within 0.1 eV of the edge.", "A density-of-states mass is that of one band with both spins which would hold as many carriers.", "The moments are held in their order, which a real crystal may have lost at 300 K. Another order, even of nearly the same energy, can halve or double a heavy mass.", "Values are capped at 50 mₑ. A heavier mass is only rough, and the interpolation's noise can make it far too light.", "In reality an actinide's 5f bands are much changed by spin–orbit coupling and by correlation, which are left out, so the figures for any edge that is made of them are only a rough guide.", "The remaining notes are on the crystal's structure and ground state.", "A partly filled 5f shell has several states in r²SCAN, and a calculation can end in one that is up to 0.1 eV per atom above the lowest, with another gap and another ranking of the magnetic orders.", "The ground state's moments on neptunium are the spins alone, without the orbital moments that spin–orbit coupling brings. The real moments on neptunium, and their order, may be quite different, or they may vanish.", "r²SCAN puts the filled 5f levels of neptunium too high and the empty ones too low, so the real gap may be much wider than r²SCAN's, as it was by 1.5 to 2 eV in our tests of three dioxides.", "With spin–orbit coupling a gap in r²SCAN is usually too narrow, so it needn't be nearer the real one than the gap without.", "r²SCAN can choose the wrong magnetic order, or give one to a crystal that really has none."], "caution": "Some of these results are doubtful; see the notes after them.", "structure": {"cell": {"a": 5.782, "c": 9.844}, "sites": [["La", "2b", 0, 0, 0], ["Y", "2c", "1/3", "2/3", 0.25], ["Np", "2d", "2/3", "1/3", 0.25], ["O", "12i", 0.0253, 0.3687, 0.6384]], "relaxed_in": "r²SCAN", "starting_structure": "a calculated one from the Alexandria database"}, "values": {"electron_mass_mₑ": 32, "electron_masses_by_direction_mₑ": {"in the ab plane": 27, "along c": "over 50"}, "electron_density_of_states_mass_mₑ": 21, "effective_density_of_conduction_states_at_300_K_per_cm3": 2.5e+21, "conduction_bottom_at": "M", "distance_to_the_next_conduction_band_of_its_spin_eV": 0.0, "distance_to_the_conduction_bottom_of_the_other_spin_eV": 0.08, "hole_mass_mₑ": "over 50", "hole_masses_by_direction_mₑ": {"in the ab plane": "over 50", "along c": "over 50"}, "hole_density_of_states_mass_mₑ": 29, "effective_density_of_valence_states_at_300_K_per_cm3": 3.9e+21, "valence_top_at": "Γ", "distance_to_the_next_valence_band_of_its_spin_eV": 0.0, "distance_to_the_valence_top_of_the_other_spin_eV": 0.69}, "ground_state": {"method": "r²SCAN", "program": "dft", "energy_above_hull_meV_per_atom": 50, "magnetic_order": "ferromagnetic", "kind_of_order_is_decided_in_this_method": false}, "notes_on_the_results": {"notes": ["Electrons, whose edge lies at M: 26.7 mₑ in the ab plane and 56 along c, with a harmonic mean of 32.4. Their density-of-states mass, that of one band with both spins which would hold as many carriers as all their valleys do, is 21.5 mₑ. At the edge's own wavevector, the next band of its spin lies 0.05 eV higher. Among the states within 0.1 eV of the edge, that vertical distance falls to zero. The other spin's edge lies about 0.08 eV higher.", "Holes, whose edge lies at Γ: 490 mₑ in the ab plane and 140 along c, with a harmonic mean of 260. Their density-of-states mass, that of one band with both spins which would hold as many carriers as all their valleys do, is 28.7 mₑ. At the edge's own wavevector, the next band of its spin lies 0.05 eV lower. Among the states within 0.1 eV of the edge, that vertical distance falls to zero. The other spin's edge lies about 0.69 eV lower.", "The gap of these bands, 2.19 eV, is well under HSE06's, 3.94, so their edges may be other states than the real ones, or have other shapes.", "The interpolation failed our checks on a uniform k-mesh of 245 points, so these masses are from one of 600, with any finer points near the band edges.", "A check of the slopes at some points suggests that the interpolation makes the electrons about 8% too heavy.", "The remaining notes are on the crystal's structure and ground state.", "The magnetic order is undecided, since the lowest states are too close to rank with confidence."], "on_the_method": {"known_error": "We have no test on magnets or on bands as narrow as its electrons' and holes', whose masses depend strongly on the functional, and whose real carriers often hop as small polarons."}}, "run_times": {"this_property": ["r²SCAN single point with band energies, 8 runs (18 atoms, 196 k-points, spin-polarised): from 11 s (bands at 32 k-points) to 1.9 min (bands at 320 k-points) on 16 vCPUs, summing to 9.0 min.", "BoltzTraP2, band interpolation and Boltzmann transport, 2 runs (18 atoms, 18 bands): 6 s (32 irreducible k-points) and 6 s (242 irreducible k-points) on 4 vCPUs (AMD EPYC).", "Together these used 2.4 vCPU-hours."]}}